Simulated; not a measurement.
{"series": "Ions by the loss of Br from SiFBr2X, in the gas", "what_changes": "the ligand X", "about": "These values are gathered from the members' own records, and the series may have further members that aren't given here. A pair of members is compared in the methods that have both. The methods disagree on it if two put it in opposite orders, each by more than any stated margin, and it's otherwise too close to tell if one is within that margin. Signs are counted likewise. A percentage is null where the mean size is within the margin. Agreement between methods doesn't show that they're right.", "quantities": [{"quantity": "the threshold at 0 K of dissociative attachment, with the electron on what is lost, in eV", "methods_and_checks": ["A threshold is the least energy that an electron has to bring for the parts at rest, with no barrier or resonance calculated, and a negative one means that the step gives out energy. Single points in PySCF, in a triple-zeta basis with diffuse functions (quadruple zeta for CCSD(T)), on ωB97X-D3(BJ) structures, with a shared spin–orbit shift and, unless the value is vertical, zero-point energy. A member may never have been made. Each ion has the lowest form that any start reached. Other isomers weren't searched for, and may lie lower. Thresholds of attachment aren't checked against measurements."], "members": [{"member": "e⁻ + SiHFBr2 → SiHFBr + Br⁻ (X = H)", "ωB97M-V": 0.81, "PBE0-D3(BJ)": 0.72, "r²SCAN-D4": 0.66, "B2GP-PLYP-D3(BJ)": 0.77, "CCSD(T)": 0.79}, {"member": "e⁻ + SiFClBr2 → SiFClBr + Br⁻ (X = Cl)", "ωB97M-V": 0.74, "PBE0-D3(BJ)": 0.64, "r²SCAN-D4": 0.56, "B2GP-PLYP-D3(BJ)": 0.69, "CCSD(T)": 0.72}, {"member": "e⁻ + SiFBr2I → SiFBrI + Br⁻ (X = I)", "ωB97M-V": 0.62, "PBE0-D3(BJ)": 0.52, "r²SCAN-D4": 0.44, "B2GP-PLYP-D3(BJ)": 0.57, "CCSD(T)": 0.59}], "agreement": {"margin": 0.05, "all methods": {"on_each_member's_sign": {"agree": 3, "disagree": 0}, "on_each_pair's_order": {"agree": 3, "disagree": 0}}, "PBE0-D3(BJ) against ωB97M-V": {"on_each_member's_sign": {"agree": 3, "disagree": 0}, "on_each_pair's_order": {"agree": 3, "disagree": 0}, "mean_difference": -0.0967, "mean_absolute_difference_as_percent_of_the_mean_size": 13.4, "mean_absolute_difference_in_changes_between_members_as_percent_of_their_mean_size": 5.3}, "r²SCAN-D4 against ωB97M-V": {"on_each_member's_sign": {"agree": 3, "disagree": 0}, "on_each_pair's_order": {"agree": 3, "disagree": 0}, "mean_difference": -0.17, "mean_absolute_difference_as_percent_of_the_mean_size": 23.5, "mean_absolute_difference_in_changes_between_members_as_percent_of_their_mean_size": 15.8}, "B2GP-PLYP-D3(BJ) against ωB97M-V": {"on_each_member's_sign": {"agree": 3, "disagree": 0}, "on_each_pair's_order": {"agree": 3, "disagree": 0}, "mean_difference": -0.0467, "mean_absolute_difference_as_percent_of_the_mean_size": 6.5, "mean_absolute_difference_in_changes_between_members_as_percent_of_their_mean_size": 5.3}, "CCSD(T) against ωB97M-V": {"on_each_member's_sign": {"agree": 3, "disagree": 0}, "on_each_pair's_order": {"agree": 3, "disagree": 0}, "mean_difference": -0.0233, "mean_absolute_difference_as_percent_of_the_mean_size": 3.2, "mean_absolute_difference_in_changes_between_members_as_percent_of_their_mean_size": 5.3}}}, {"quantity": "the threshold at 0 K of dissociative ionisation, in eV", "methods_and_checks": ["A threshold is the least energy that an electron has to bring for the parts at rest, with no barrier or resonance calculated, and a negative one means that the step gives out energy. Single points in PySCF, in a triple-zeta basis with diffuse functions (quadruple zeta for CCSD(T)), on ωB97X-D3(BJ) structures, with a shared spin–orbit shift and, unless the value is vertical, zero-point energy. A member may never have been made. Each ion has the lowest form that any start reached. Other isomers weren't searched for, and may lie lower. The check that follows covers only the members that are marked as within it. On 16 measured thresholds of dissociative ionisation (of halomethanes, three hydrides and three carbonyls), ωB97M-V is off by a mean of 0.25 eV (2.1%), which passes the limit of 3% that was set beforehand, as do its trends."], "members": [{"member": "e⁻ + SiHFBr2 → SiHFBr⁺ + Br + 2 e⁻ (X = H)", "ωB97M-V": 11.86, "PBE0-D3(BJ)": 12.0, "r²SCAN-D4": 12.04, "B2GP-PLYP-D3(BJ)": 11.88, "CCSD(T)": 11.94}, {"member": "e⁻ + SiFClBr2 → SiFClBr⁺ + Br + 2 e⁻ (X = Cl)", "ωB97M-V": 11.91, "PBE0-D3(BJ)": 12.02, "r²SCAN-D4": 12.04, "B2GP-PLYP-D3(BJ)": 11.93, "CCSD(T)": 11.97}, {"member": "e⁻ + SiFBr2I → SiFBrI⁺ + Br + 2 e⁻ (X = I)", "ωB97M-V": 11.51, "PBE0-D3(BJ)": 11.6, "r²SCAN-D4": 11.61, "B2GP-PLYP-D3(BJ)": 11.49, "CCSD(T)": 11.53}], "agreement": {"margin": 0.05, "all methods": {"on_each_member's_sign": {"agree": 3, "disagree": 0}, "on_each_pair's_order": {"agree": 2, "disagree": 0, "too_close_to_tell": 1}}, "PBE0-D3(BJ) against ωB97M-V": {"on_each_member's_sign": {"agree": 3, "disagree": 0}, "on_each_pair's_order": {"agree": 2, "disagree": 0, "too_close_to_tell": 1}, "mean_difference": 0.113, "mean_absolute_difference_as_percent_of_the_mean_size": 1.0, "mean_absolute_difference_in_changes_between_members_as_percent_of_their_mean_size": 12.5}, "r²SCAN-D4 against ωB97M-V": {"on_each_member's_sign": {"agree": 3, "disagree": 0}, "on_each_pair's_order": {"agree": 2, "disagree": 0, "too_close_to_tell": 1}, "mean_difference": 0.137, "mean_absolute_difference_as_percent_of_the_mean_size": 1.2, "mean_absolute_difference_in_changes_between_members_as_percent_of_their_mean_size": 20.0}, "B2GP-PLYP-D3(BJ) against ωB97M-V": {"on_each_member's_sign": {"agree": 3, "disagree": 0}, "on_each_pair's_order": {"agree": 2, "disagree": 0, "too_close_to_tell": 1}, "mean_difference": 0.00667, "mean_absolute_difference_as_percent_of_the_mean_size": 0.2, "mean_absolute_difference_in_changes_between_members_as_percent_of_their_mean_size": 10.0}, "CCSD(T) against ωB97M-V": {"on_each_member's_sign": {"agree": 3, "disagree": 0}, "on_each_pair's_order": {"agree": 2, "disagree": 0, "too_close_to_tell": 1}, "mean_difference": 0.0533, "mean_absolute_difference_as_percent_of_the_mean_size": 0.5, "mean_absolute_difference_in_changes_between_members_as_percent_of_their_mean_size": 15.0}}}, {"quantity": "the threshold at 0 K of dissociative attachment, with the electron on what remains, in eV", "methods_and_checks": ["A threshold is the least energy that an electron has to bring for the parts at rest, with no barrier or resonance calculated, and a negative one means that the step gives out energy. Single points in PySCF, in a triple-zeta basis with diffuse functions (quadruple zeta for CCSD(T)), on ωB97X-D3(BJ) structures, with a shared spin–orbit shift and, unless the value is vertical, zero-point energy. A member may never have been made. Each ion has the lowest form that any start reached. Other isomers weren't searched for, and may lie lower. Thresholds of attachment aren't checked against measurements."], "members": [{"member": "e⁻ + SiHFBr2 → SiHFBr⁻ + Br (X = H)", "ωB97M-V": 1.74, "PBE0-D3(BJ)": 1.89, "r²SCAN-D4": 1.98, "B2GP-PLYP-D3(BJ)": 1.89, "CCSD(T)": 1.83}, {"member": "e⁻ + SiFClBr2 → SiFClBr⁻ + Br (X = Cl)", "ωB97M-V": 0.97, "PBE0-D3(BJ)": 1.13, "r²SCAN-D4": 1.22, "B2GP-PLYP-D3(BJ)": 1.11, "CCSD(T)": 1.09}, {"member": "e⁻ + SiFBr2I → SiFBrI⁻ + Br (X = I)", "ωB97M-V": 0.69, "PBE0-D3(BJ)": 0.85, "r²SCAN-D4": 0.93, "B2GP-PLYP-D3(BJ)": 0.84, "CCSD(T)": 0.8}], "agreement": {"margin": 0.05, "all methods": {"on_each_member's_sign": {"agree": 3, "disagree": 0}, "on_each_pair's_order": {"agree": 3, "disagree": 0}}, "PBE0-D3(BJ) against ωB97M-V": {"on_each_member's_sign": {"agree": 3, "disagree": 0}, "on_each_pair's_order": {"agree": 3, "disagree": 0}, "mean_difference": 0.157, "mean_absolute_difference_as_percent_of_the_mean_size": 13.8, "mean_absolute_difference_in_changes_between_members_as_percent_of_their_mean_size": 1.0}, "r²SCAN-D4 against ωB97M-V": {"on_each_member's_sign": {"agree": 3, "disagree": 0}, "on_each_pair's_order": {"agree": 3, "disagree": 0}, "mean_difference": 0.243, "mean_absolute_difference_as_percent_of_the_mean_size": 21.5, "mean_absolute_difference_in_changes_between_members_as_percent_of_their_mean_size": 1.0}, "B2GP-PLYP-D3(BJ) against ωB97M-V": {"on_each_member's_sign": {"agree": 3, "disagree": 0}, "on_each_pair's_order": {"agree": 3, "disagree": 0}, "mean_difference": 0.147, "mean_absolute_difference_as_percent_of_the_mean_size": 12.9, "mean_absolute_difference_in_changes_between_members_as_percent_of_their_mean_size": 1.0}, "CCSD(T) against ωB97M-V": {"on_each_member's_sign": {"agree": 3, "disagree": 0}, "on_each_pair's_order": {"agree": 3, "disagree": 0}, "mean_difference": 0.107, "mean_absolute_difference_as_percent_of_the_mean_size": 9.4, "mean_absolute_difference_in_changes_between_members_as_percent_of_their_mean_size": 2.9}}}]}